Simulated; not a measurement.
{"formula": "Sr2SiO4", "space_group": "Fddd", "property": "phonon spectrum", "method": {"name": "harmonic phonons by finite displacements in r²SCAN", "program": "The DFT code for the forces and phonopy 4.13 for the interpolation, with our own scripts for the force constants and sums", "known_error": "In our tests of r²SCAN on insulators without moments, the highest optical frequency at Γ, without any longitudinal shift, was typically 1.3% from the measured one (91 crystals) and the entropy at 298 K 1.2% (62), with nine in ten within about 6 and 4%, but one soft polar mode was 30% too low."}, "notes": ["The force constants are from frozen waves at 5 distinct wavevectors, on a superlattice that is at least 12 Å across.", "The LO–TO splitting is from Born charges and ε∞ found by perturbation theory with r²SCAN.", "The optical frequencies at Γ are without the shift of the longitudinal modes.", "The sums over the modes are given whether or not the crystal survives to each temperature, and leave out anharmonicity and thermal expansion.", "An instability between the calculated wavevectors could be missed, as could a weak one to a uniform strain.", "The Debye temperature is that of a Debye spectrum with the same mean frequency, and can lie far from the usual one, which rests on the sound waves.", "The dispersion's lines are in the reciprocal axes of the conventional cell, and run from Γ up to the wave that doubles the primitive cell. A point with * is interpolated, which is least sure for the lowest branches, and can make a real mode imaginary. At ζ = 0 the longitudinal modes have their shift for that direction.", "Wavevectors q are in the reciprocal axes of the conventional cell. After ≡ comes the shortest equivalent one.", "The remaining notes are on the crystal's structure and ground state.", "The gap in r²SCAN is typically 20 to 30% too narrow, by our tests."], "caution": "The crystal's structure or ground state is in some doubt; see the notes after the results.", "values": {"has_imaginary_modes": false, "highest_frequency_cm-1": 969, "optical_frequencies_at_gamma_cm-1": [66, 73, 111, 128, 130, 147, 158, 169, 180, 190, 190, 194, 198, 202, 216, 236, 251, 256, 260, 269, 274, 351, 386, 409, 466, 468, 477, 498, 504, 528, 556, 817, 823, 832, 865, 867, 872, 890, 902], "highest_longitudinal_frequency_at_gamma_cm-1": 969, "frequencies_at_zone_boundary_cm-1": {"q = (0, 0, 1)": [34, 34, 70, 70, 112, 112, 147, 147, 161, 161, 177, 177, 194, 194, 207, 207, 208, 208, 230, 230, 274, 274, 287, 287, 372, 372, 428, 428, 485, 485, 510, 510, 542, 542, 819, 819, 878, 878, 888, 888, 892, 892], "q = (0, 1, 0)": [61, 61, 76, 76, 91, 91, 124, 124, 155, 155, 161, 161, 200, 200, 202, 202, 213, 213, 257, 257, 264, 264, 271, 271, 371, 371, 444, 444, 472, 472, 502, 502, 557, 557, 818, 818, 837, 837, 880, 880, 945, 945], "q = (1/2, 1/2, 1/2)": [63, 86, 100, 101, 105, 107, 118, 120, 143, 155, 156, 183, 191, 196, 201, 204, 210, 225, 244, 247, 256, 263, 280, 295, 355, 359, 415, 440, 475, 492, 500, 514, 543, 560, 817, 819, 850, 855, 876, 891, 893, 954], "q = (1, 0, 0) ≡ (0, 1, 1)": [65, 65, 83, 83, 125, 125, 131, 131, 148, 148, 188, 188, 190, 190, 200, 200, 210, 210, 247, 247, 281, 281, 284, 284, 359, 359, 435, 435, 483, 483, 492, 492, 554, 554, 818, 818, 843, 843, 892, 892, 933, 933]}, "dispersion_cm-1": {"(ζ, 0, 0)": {"ζ = 0": [0, 0, 0, 66, 73, 111, 128, 130, 147, 158, 169, 180, 190, 194, 198, 202, 216, 236, 244, 256, 260, 269, 274, 302, 351, 386, 409, 466, 468, 497, 498, 504, 528, 556, 817, 823, 832, 865, 867, 890, 902, 955], "ζ = 1/2*": [14, 69, 82, 100, 122, 123, 133, 137, 138, 163, 164, 185, 190, 195, 195, 196, 210, 235, 242, 244, 262, 267, 273, 292, 359, 361, 410, 445, 472, 494, 498, 507, 541, 554, 818, 820, 847, 866, 867, 889, 914, 941], "ζ = 1": [65, 65, 83, 83, 125, 125, 131, 131, 148, 148, 188, 188, 190, 190, 200, 200, 210, 210, 247, 247, 281, 281, 284, 284, 359, 359, 435, 435, 483, 483, 492, 492, 554, 554, 818, 818, 843, 843, 892, 892, 933, 933]}, "(0, ζ, 0)": {"ζ = 0": [0, 0, 0, 66, 73, 111, 128, 130, 147, 158, 169, 180, 190, 190, 198, 202, 216, 231, 236, 251, 256, 269, 274, 317, 351, 386, 409, 466, 468, 477, 498, 504, 556, 559, 817, 823, 832, 865, 867, 872, 902, 969], "ζ = 1/2*": [29, 31, 71, 86, 104, 121, 125, 129, 131, 132, 156, 173, 186, 194, 207, 212, 212, 220, 244, 253, 262, 263, 275, 298, 359, 385, 425, 453, 471, 475, 500, 502, 557, 559, 816, 822, 831, 853, 871, 880, 917, 963], "ζ = 1": [61, 61, 76, 76, 91, 91, 124, 124, 155, 155, 161, 161, 200, 200, 202, 202, 213, 213, 257, 257, 264, 264, 271, 271, 371, 371, 444, 444, 472, 472, 502, 502, 557, 557, 818, 818, 837, 837, 880, 880, 945, 945]}, "(0, 0, ζ)": {"ζ = 0": [0, 0, 0, 66, 73, 111, 128, 130, 147, 158, 169, 180, 190, 190, 194, 198, 202, 236, 242, 251, 256, 260, 274, 325, 351, 386, 409, 466, 477, 498, 504, 508, 528, 556, 817, 823, 865, 867, 872, 890, 902, 910], "ζ = 1/2*": [23, 26, 68, 69, 91, 115, 121, 147, 150, 154, 174, 185, 185, 195, 200, 201, 202, 231, 232, 244, 257, 268, 287, 307, 360, 382, 413, 451, 479, 494, 508, 509, 532, 552, 817, 822, 870, 875, 875, 888, 897, 905], "ζ = 1": [34, 34, 70, 70, 112, 112, 147, 147, 161, 161, 177, 177, 194, 194, 207, 207, 208, 208, 230, 230, 274, 274, 287, 287, 372, 372, 428, 428, 485, 485, 510, 510, 542, 542, 819, 819, 878, 878, 888, 888, 892, 892]}}, "density_of_states": {"bin_width_cm-1": 50, "percent_of_modes": [1, 8, 12, 13, 12, 11, 0, 5, 5, 6, 5, 3, 0, 0, 0, 0, 7, 8, 4, 1]}, "mean_frequency_cm-1": 377, "mean_frequency_by_element_cm-1": {"Sr": 144, "Si": 574, "O": 444}, "debye_temperature_of_the_mean_frequency_K": 723, "widest_gap_cm-1": 255, "branch_groups": [{"branches": 24, "range_cm-1": [0, 325], "kinetic_energy_percent": {"Sr": 50, "O": 42}}, {"branches": 2, "range_cm-1": [351, 386], "kinetic_energy_percent": {"O": 97}}, {"branches": 6, "range_cm-1": [408, 514], "kinetic_energy_percent": {"O": 85, "Si": 14}}, {"branches": 2, "range_cm-1": [528, 560], "kinetic_energy_percent": {"O": 80, "Si": 19}}, {"branches": 2, "range_cm-1": [815, 823], "kinetic_energy_percent": {"O": 99}}, {"branches": 6, "range_cm-1": [831, 969], "kinetic_energy_percent": {"O": 55, "Si": 45}}], "zero_point_energy_meV_per_atom": 70.1, "vibrational_free_energy_meV_per_atom": {"50 K": 70, "100 K": 68, "200 K": 57, "298 K": 39, "600 K": -52, "1000 K": -227}, "vibrational_entropy_J_per_K_mol_atoms": {"50 K": 1.8, "100 K": 6.0, "200 K": 14.4, "298 K": 21.2, "600 K": 35.8, "1000 K": 47.8}, "isochoric_heat_capacity_J_per_K_mol_atoms": {"50 K": 3.6, "100 K": 9.0, "200 K": 15.2, "298 K": 18.6, "600 K": 22.7, "1000 K": 24.1}, "isochoric_specific_heat_at_298_K_J_per_g_K": 0.487, "mean_on_site_force_constant_N_per_m": {"Sr": 130, "Si": 703, "O": 247}, "rms_displacement_along_one_axis_at_298_K_Å": {"Sr": 0.095, "Si": 0.082, "O": 0.106}, "rms_displacement_along_one_axis_at_0_K_Å": {"Sr": 0.041, "Si": 0.043, "O": 0.06}, "rms_displacement_by_axis_at_298_K_Å": {"Sr": {"a": 0.095, "b": 0.106, "c": 0.083}, "Si": {"a": 0.076, "b": 0.094, "c": 0.076}, "O": {"a": 0.105, "b": 0.112, "c": 0.1}}}, "measured": ["Measured on Sr2SiO4 (phase not stated): heat capacity 134.3 J/(mol K) (298 K).", "Measured on Sr2SiO4 (phase not stated): heat capacity 32.09 cal/(mol K) (298 K).", "Measured on Sr2SiO4 (monoclinic, P21/c): standard entropy 21.9 J/(K·mol of atoms).", "Measured on Sr2SiO4 (phase not stated): standard entropy 153.1 J/(mol K), or 21.87 J/(K·mol of atoms) (298 K).", "Measured on Sr2SiO4 (phase not stated): standard entropy 36 cal/(mol K), or 21.5 J/(K·mol of atoms) (298 K)."], "structure": {"origin_choice": 2, "cell": {"a": 6.404, "b": 10.188, "c": 12.957}, "sites": [["Sr", "16f", 0.125, 0.4396, 0.125], ["Si", "8a", 0.125, 0.125, 0.125], ["O", "32h", 0.026, 0.2762, 0.4422]], "relaxed_in": "r²SCAN", "starting_structure": "a calculated one from the Open Quantum Materials Database"}, "ground_state": {"method": "r²SCAN", "program": "dft", "energy_above_hull_meV_per_atom": 53, "magnetic_order": "none"}, "notes_on_the_results": {"notes": ["The zone's boundary is listed only where a wave doubles the cell. The softest mode there has 69% of its kinetic energy on Sr and 22% on O.", "The remaining notes are on the crystal's structure and ground state.", "The crystal lies 53 meV per atom above another structure of this formula, one from the Materials Project in space group P2_1/c."]}, "run_times": {"this_property": ["r²SCAN single point, 13 runs (14 atoms, 4×4×4 k-mesh): 13 to 19 s each on 4 vCPUs (AMD EPYC), summing to 3.7 min.", "r²SCAN single point, 39 runs (28 atoms, 32 k-points): 8 to 19 s each on 16 vCPUs, summing to 7.5 min.", "r²SCAN DFPT permittivity and Born charges with their ground state (14 atoms, 45 k-points, further k-points of its own for the field's response): 9 s on 16 vCPUs (AMD EPYC).", "phonopy, phonon spectrum and thermal properties from given force constants (14 atoms): 4 s on 4 vCPUs (AMD EPYC).", "phonopy, phonon density of states from given force constants (14 atoms): 3 s on 4 vCPUs (AMD EPYC).", "phonopy, phonon dispersion from given force constants (14 atoms): 2 s on 4 vCPUs (AMD EPYC).", "Together these used 2.3 vCPU-hours."]}}